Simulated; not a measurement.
{"material": "PtBi₂ on Ge(001)", "family": "metallic compounds on silicon and germanium", "design": {"semiconductor": "Ge", "face": "(001)", "contact": "PtBi2"}, "name": "PtBi₂ on Ge(001)", "semiconductor": "Ge", "semiconductor_face": "(001)", "contact": "PtBi2", "contact_structure": "relaxed from COD 9012345", "contact_space_group": "Pa-3", "spin": "none, so any magnetic order is left out", "terminating_element": null, "segregated_element": null, "method": "Periodic cells of alternating semiconductor and contact, each with two interfaces and its own orientation of the contact, which takes the strain. The learned potential PET-MAD chose each cell's endings and arrangement. Our DFT code then relaxed all but the semiconductor's middle in r²SCAN (PAW, 480 eV). A barrier joins r²SCAN's Fermi level to the bulk's HSE06 band edges through the electrostatic potential in that middle, with spin–orbit coupling in the valence edge. It and the interface energy are means of the cell's two interfaces. The interface energy is against the bulk semiconductor and the strained contact, whose strain energy is the learned potential's, at the chemical potentials given, which are in the middle of any range that is left free, and against the pure element for any added atoms. That with no reservoir has each cell at the potentials that favour it least, of those that the two crystals allow. A relaxation has settled once its forces are under 0.12 eV/Å and the next step promises under 0.03 eV, or once they are under 0.35 eV/Å and two steps have gained under 0.03 eV.", "check_against_measurements": {"summary": "This method failed its comparison with measurements on such contacts. Against published barriers of 12 compound contacts on Si and Ge, half of them sputtered nitrides and most with one reading, it was 0.30 eV off (root mean square). The difference between two contacts was 0.36 eV off, which is worse than the 0.26 eV of predicting none, and had the right sign in only 7 of 18 pairs that differ by 0.2 eV or more. Three of the nitrides, including the worst miss, had an amorphous layer at the interface, which the calculation lacks, but it fails without them too. SiGe and interface energies are unchecked. So these values are this method's, and aren't known to be a real contact's.", "properties": {}}, "known_limit": "In the comparison with measurements, six of the seven contacts on Ge whose electron barriers were calculated under 0.35 eV measure 0.49 to 0.60 eV. So a low calculated electron barrier on Ge, or a high one for holes, is probably not a real contact's.", "notes": ["every interface is clean and at 0 K; the search lets the outer 3 to 4 Å of each crystal mix, which for a reactive metal can take up most or all of the contact, as that may be only 11 Å thick", "the search is short and can miss the lowest arrangement, and the barriers have no image lowering or band bending", "the k-mesh is shifted to leave out the zone's centre, so states at a band's very edge aren't sampled; a negative barrier means that the Fermi level lies in the band, and its size is rough", "VASP supplied the band edges' small steps from the k-mesh to the true extrema, and the spin–orbit shift"], "caution": "Some of these results are doubtful; see the notes after them.", "electron_barrier_eV": 0.52, "hole_barrier_eV": 0.13, "hse06_band_gap_eV": 0.65, "interface_energy_J_per_m2": 0.61, "interface_energy_with_no_reservoir_J_per_m2": 0.84, "values_are": "means over the cells", "cells_without_a_result": 0, "barrier_standard_error_eV": 0.14, "barrier_standard_error_is": "from the 0.14 eV by which such a contact's cells usually scatter", "chemical_potentials_against_the_elements_eV": {"Ge": 0.0, "Pt": -0.4, "Bi": -0.2}, "cells": [{"contact_face": "(100)", "contact_strains_percent": [-6.3, -6.3], "area_angstrom2": 80.5, "formula": "Bi40Ge79Pt26", "electron_barrier_eV": 0.52, "hole_barrier_eV": 0.13, "interface_energy_J_per_m2": 0.61, "depth_of_the_deepest_atom_whose_bonding_differs_from_the_bulks_angstrom": 4.2, "k_mesh": [4, 4, 1], "largest_force_eV_per_angstrom": 0.082, "relaxation_settled": true, "thickest_mixed_layer_angstrom": 1.7, "contact_atoms": 66, "contact_atoms_over_3.6_angstrom_from_the_semiconductors": 46, "structure_from_the_learned_potential": {"lattice_angstrom": [[4.013, 8.027, 0.0], [-8.027, 4.013, 0.0], [1.064, -2.938, 42.0]], "species": ["Bi", "Bi", "Bi", "Bi", "Bi", "Bi", "Bi", "Bi", "Pt", "Pt", "Ge", "Pt", "Ge", "Ge", "Pt", "Ge", "Ge", "Pt", "Ge", "Ge", "Ge", "Ge", "Ge", "Ge", "Ge", "Ge", "Ge", "Ge", "Ge", "Ge", "Ge", "Ge", "Ge", "Ge", "Ge", "Ge", "Ge", "Ge", "Ge", "Ge", "Ge", "Ge", "Ge", "Ge", "Ge", "Ge", "Ge", "Ge", "Ge", "Ge", "Ge", "Ge", "Ge", "Ge", "Ge", "Ge", "Ge", "Ge", "Ge", "Ge", "Ge", "Ge", "Ge", "Ge", "Ge", "Ge", "Ge", "Ge", "Ge", "Ge", "Ge", "Ge", "Ge", "Ge", "Ge", "Ge", "Ge", "Ge", "Ge", "Ge", "Ge", "Ge", "Ge", "Ge", "Ge", "Ge", "Ge", "Ge", "Ge", "Pt", "Ge", "Ge", "Ge", "Pt", "Pt", "Pt", "Pt", "Bi", "Bi", "Bi", "Bi", "Bi", "Bi", "Bi", "Bi", "Pt", "Pt", "Pt", "Pt", "Bi", "Bi", "Bi", "Bi", "Bi", "Bi", "Bi", "Bi", "Pt", "Pt", "Pt", "Pt", "Bi", "Bi", "Bi", "Bi", "Bi", "Bi", "Bi", "Bi", "Pt", "Pt", "Pt", "Pt", "Bi", "Bi", "Bi", "Bi", "Bi", "Bi", "Bi", "Bi", "Pt", "Pt", "Pt", "Pt"], "cartesian_positions_angstrom": [[-3.306, 8.753, -13.899], [-1.385, 2.8, -13.95], [-0.802, 6.272, -13.977], [-6.939, 4.178, -13.81], [1.956, 7.544, -12.507], [-4.002, 5.232, -12.392], [1.541, 3.893, -12.375], [-0.301, 9.904, -12.132], [-4.407, 9.516, -11.516], [-6.616, 5.314, -11.271], [-0.533, 5.406, -11.245], [-2.162, 3.488, -11.165], [-0.967, 1.438, -10.681], [-2.393, 10.068, -10.251], [-2.668, 6.15, -10.021], [-5.091, 6.197, -9.597], [2.264, 5.995, -9.602], [-0.016, 6.974, -9.507], [-2.191, 8.134, -8.678], [-6.103, 4.016, -8.745], [-2.116, 4.059, -8.754], [2.075, 8.311, -8.647], [-5.955, 8.028, -8.263], [-4.078, 3.964, -7.231], [-0.106, 4.013, -7.171], [-0.058, 8.058, -7.159], [-8.015, 4.045, -7.142], [-3.942, 8.074, -6.926], [-0.008, 10.051, -5.71], [-4.001, 5.957, -5.692], [-3.998, 10.112, -5.636], [-0.012, 2.034, -5.695], [-0.007, 6.031, -5.72], [2.007, 6.02, -4.257], [-2.007, 2.007, -4.257], [-2.007, 6.02, -4.257], [-2.007, 10.033, -4.257], [-6.02, 6.02, -4.257], [2.007, 8.027, -2.838], [-2.007, 4.013, -2.838], [-2.007, 8.027, -2.838], [-6.02, 4.013, -2.838], [-6.02, 8.027, -2.838], [-4.013, 8.027, -1.419], [0.0, 0.0, -1.419], [0.0, 4.013, -1.419], [0.0, 8.027, -1.419], [-4.013, 4.013, -1.419], [-4.013, 10.033, 0.0], [0.0, 2.007, 0.0], [0.0, 6.02, 0.0], [0.0, 10.033, 0.0], [-4.013, 6.02, 0.0], [-2.007, 6.02, 1.419], [-2.007, 10.033, 1.419], [-6.02, 6.02, 1.419], [2.007, 6.02, 1.419], [-2.007, 2.007, 1.419], [-2.007, 8.027, 2.838], [-6.02, 4.013, 2.838], [-6.02, 8.027, 2.838], [2.007, 8.027, 2.838], [-2.007, 4.013, 2.838], [0.0, 4.013, 4.257], [0.0, 8.027, 4.257], [-4.013, 4.013, 4.257], [-4.013, 8.027, 4.257], [0.0, 0.0, 4.257], [-0.036, 6.022, 5.683], [0.014, 10.033, 5.701], [-4.023, 6.014, 5.682], [-3.987, 10.036, 5.671], [-0.024, 2.005, 5.692], [2.006, 5.998, 7.035], [-6.034, 5.992, 7.091], [-1.992, 9.994, 7.127], [-2.043, 6.065, 7.148], [-2.009, 2.008, 7.173], [-5.915, 8.02, 8.44], [1.937, 7.944, 8.523], [-6.04, 3.969, 8.532], [-1.966, 4.068, 8.59], [-2.053, 8.046, 8.654], [0.171, 4.203, 9.863], [3.928, 7.912, 9.953], [-4.023, 4.266, 9.974], [-0.025, 8.016, 10.059], [-4.077, 8.226, 10.1], [-0.072, 2.084, 11.01], [-5.849, 3.042, 11.175], [-4.292, 6.181, 11.479], [-3.715, 1.916, 11.562], [1.192, 5.747, 11.617], [-4.416, 10.123, 11.601], [-0.275, 7.464, 12.51], [-6.311, 5.459, 12.619], [-1.77, 2.699, 12.726], [-2.292, 5.629, 13.332], [-2.075, 9.44, 13.413], [3.379, 8.197, 13.5], [0.642, 3.759, 13.568], [-4.618, 8.366, 15.079], [0.61, 6.924, 15.158], [-5.354, 4.825, 15.1], [-2.79, 2.402, 15.245], [-3.23, 6.272, 16.049], [2.69, 8.371, 16.241], [0.848, 4.406, 16.254], [-1.34, 10.351, 16.106], [-3.855, 10.328, 17.189], [-1.726, 4.336, 17.23], [-1.3, 7.864, 17.22], [0.787, 1.845, 17.182], [-4.24, 6.845, 18.683], [1.77, 8.862, 18.798], [1.214, 5.332, 18.832], [-4.83, 3.298, 18.728], [-4.263, 9.356, 19.789], [-2.285, 3.364, 19.784], [-6.283, 5.354, 19.771], [-0.278, 7.373, 19.804], [3.719, 7.862, 20.819], [-2.345, 5.882, 20.807], [-1.739, 9.409, 20.839], [0.25, 3.356, 20.837], [-4.773, 8.369, 22.348], [-2.755, 2.38, 22.36], [0.658, 6.89, 22.405], [-5.308, 4.856, 22.365], [-3.269, 6.372, 23.418], [2.746, 8.379, 23.377], [0.72, 4.367, 23.405], [-1.262, 10.374, 23.426], [-3.823, 10.338, 24.368], [-1.826, 4.308, 24.433], [-1.229, 7.868, 24.511], [0.792, 1.84, 24.408], [-4.189, 6.814, 26.028], [1.785, 8.851, 25.979], [1.198, 5.34, 25.987], [-4.874, 3.196, 26.081], [-4.275, 9.392, 26.923], [-2.294, 3.333, 27.005], [-6.29, 5.333, 26.967], [-0.208, 7.365, 27.149]]}, "structure_relaxed_in_r2scan": {"lattice_angstrom": [[4.013, 8.027, 0.0], [-8.027, 4.013, 0.0], [1.068, -2.943, 41.904]], "species": ["Bi", "Bi", "Bi", "Bi", "Bi", "Bi", "Bi", "Bi", "Pt", "Pt", "Ge", "Pt", "Ge", "Ge", "Pt", "Ge", "Ge", "Pt", "Ge", "Ge", "Ge", "Ge", "Ge", "Ge", "Ge", "Ge", "Ge", "Ge", "Ge", "Ge", "Ge", "Ge", "Ge", "Ge", "Ge", "Ge", "Ge", "Ge", "Ge", "Ge", "Ge", "Ge", "Ge", "Ge", "Ge", "Ge", "Ge", "Ge", "Ge", "Ge", "Ge", "Ge", "Ge", "Ge", "Ge", "Ge", "Ge", "Ge", "Ge", "Ge", "Ge", "Ge", "Ge", "Ge", "Ge", "Ge", "Ge", "Ge", "Ge", "Ge", "Ge", "Ge", "Ge", "Ge", "Ge", "Ge", "Ge", "Ge", "Ge", "Ge", "Ge", "Ge", "Ge", "Ge", "Ge", "Ge", "Ge", "Ge", "Ge", "Pt", "Ge", "Ge", "Ge", "Pt", "Pt", "Pt", "Pt", "Bi", "Bi", "Bi", "Bi", "Bi", "Bi", "Bi", "Bi", "Pt", "Pt", "Pt", "Pt", "Bi", "Bi", "Bi", "Bi", "Bi", "Bi", "Bi", "Bi", "Pt", "Pt", "Pt", "Pt", "Bi", "Bi", "Bi", "Bi", "Bi", "Bi", "Bi", "Bi", "Pt", "Pt", "Pt", "Pt", "Bi", "Bi", "Bi", "Bi", "Bi", "Bi", "Bi", "Bi", "Pt", "Pt", "Pt", "Pt"], "cartesian_positions_angstrom": [[-3.331, 8.756, -13.863], [-1.376, 2.816, -13.928], [-0.797, 6.277, -13.94], [-6.952, 4.17, -13.737], [1.836, 7.578, -12.474], [-3.976, 5.267, -12.356], [1.542, 3.912, -12.312], [-0.306, 9.948, -12.134], [-4.404, 9.556, -11.497], [-6.582, 5.321, -11.222], [-0.564, 5.425, -11.248], [-2.15, 3.486, -11.156], [-0.952, 1.425, -10.683], [-2.384, 10.06, -10.231], [-2.608, 6.146, -9.958], [-5.032, 6.202, -9.568], [2.307, 6.006, -9.573], [0.044, 7.016, -9.506], [-2.175, 8.129, -8.636], [-6.092, 4.015, -8.748], [-2.129, 4.037, -8.745], [2.086, 8.339, -8.634], [-5.966, 8.03, -8.256], [-4.08, 3.961, -7.212], [-0.127, 3.984, -7.176], [-0.037, 8.05, -7.141], [-7.998, 4.024, -7.134], [-3.938, 8.075, -6.912], [-0.015, 10.052, -5.698], [-4.001, 5.956, -5.69], [-4.001, 10.105, -5.628], [-0.018, 2.016, -5.692], [-0.009, 6.009, -5.728], [2.007, 6.02, -4.257], [-2.007, 2.007, -4.257], [-2.007, 6.02, -4.257], [-2.007, 10.033, -4.257], [-6.02, 6.02, -4.257], [2.007, 8.027, -2.838], [-2.007, 4.013, -2.838], [-2.007, 8.027, -2.838], [-6.02, 4.013, -2.838], [-6.02, 8.027, -2.838], [-4.013, 8.027, -1.419], [0.0, 0.0, -1.419], [0.0, 4.013, -1.419], [0.0, 8.027, -1.419], [-4.013, 4.013, -1.419], [-4.013, 10.033, 0.0], [0.0, 2.007, 0.0], [0.0, 6.02, 0.0], [0.0, 10.033, 0.0], [-4.013, 6.02, 0.0], [-2.007, 6.02, 1.419], [-2.007, 10.033, 1.419], [-6.02, 6.02, 1.419], [2.007, 6.02, 1.419], [-2.007, 2.007, 1.419], [-2.007, 8.027, 2.838], [-6.02, 4.013, 2.838], [-6.02, 8.027, 2.838], [2.007, 8.027, 2.838], [-2.007, 4.013, 2.838], [0.0, 4.013, 4.257], [0.0, 8.027, 4.257], [-4.013, 4.013, 4.257], [-4.013, 8.027, 4.257], [0.0, 0.0, 4.257], [-0.038, 6.022, 5.674], [0.012, 10.033, 5.696], [-4.011, 6.013, 5.681], [-3.989, 10.038, 5.671], [-0.03, 2.004, 5.692], [1.998, 6.011, 7.02], [-6.03, 6.016, 7.074], [-1.989, 9.993, 7.125], [-2.035, 6.066, 7.149], [-2.015, 2.0, 7.172], [-5.938, 8.036, 8.42], [1.913, 7.939, 8.529], [-6.02, 3.985, 8.504], [-1.973, 4.059, 8.575], [-2.056, 8.05, 8.659], [0.154, 4.184, 9.852], [3.941, 7.938, 9.897], [-4.028, 4.279, 9.953], [-0.032, 8.039, 10.092], [-4.097, 8.262, 10.058], [-0.06, 2.077, 11.024], [-5.865, 3.086, 11.259], [-4.325, 6.218, 11.439], [-3.672, 2.005, 11.475], [1.167, 5.738, 11.572], [-4.436, 10.174, 11.54], [-0.252, 7.446, 12.534], [-6.287, 5.452, 12.641], [-1.757, 2.645, 12.754], [-2.291, 5.648, 13.308], [-2.009, 9.444, 13.46], [3.399, 8.18, 13.533], [0.626, 3.758, 13.576], [-4.596, 8.332, 15.046], [0.64, 6.896, 15.18], [-5.35, 4.796, 15.108], [-2.785, 2.392, 15.264], [-3.239, 6.242, 16.066], [2.692, 8.362, 16.259], [0.87, 4.376, 16.254], [-1.334, 10.333, 16.143], [-3.861, 10.288, 17.19], [-1.702, 4.332, 17.254], [-1.296, 7.827, 17.24], [0.786, 1.821, 17.177], [-4.223, 6.834, 18.685], [1.763, 8.867, 18.803], [1.225, 5.344, 18.816], [-4.831, 3.3, 18.729], [-4.265, 9.348, 19.789], [-2.296, 3.359, 19.794], [-6.291, 5.358, 19.749], [-0.274, 7.371, 19.813], [3.721, 7.863, 20.808], [-2.337, 5.877, 20.825], [-1.747, 9.409, 20.837], [0.25, 3.367, 20.81], [-4.779, 8.37, 22.334], [-2.743, 2.397, 22.372], [0.682, 6.885, 22.377], [-5.302, 4.856, 22.323], [-3.286, 6.374, 23.42], [2.753, 8.385, 23.351], [0.706, 4.364, 23.379], [-1.26, 10.375, 23.396], [-3.818, 10.346, 24.336], [-1.823, 4.331, 24.436], [-1.224, 7.865, 24.459], [0.808, 1.833, 24.369], [-4.214, 6.841, 26.001], [1.772, 8.839, 25.931], [1.207, 5.357, 25.93], [-4.874, 3.189, 26.038], [-4.271, 9.421, 26.901], [-2.299, 3.315, 26.972], [-6.27, 5.328, 26.937], [-0.252, 7.354, 27.062]]}}], "notes_on_the_results": {"notes": ["in its cell the two crystals have mixed, so the interface isn't abrupt: the barrier there is that of the mixed layer found, and not of the contact's own crystal and face, and the interface energy includes the heat of that reaction, as far as this thin cell and short search let it go", "the search could add or remove atoms at the chemical potentials given, as if from a reservoir, and the interface energy includes what that gained; had the two crystals been their only source, with pure elements left over, the same cells would give 0.84 J/m², or less if those elements reacted in turn"]}, "run_times": ["structure search with the learned potential PET-MAD (145 atoms): 565 s on 16 vCPUs (AMD EPYC).", "r²SCAN relaxation in our DFT code (145 atoms): 170 s on 16 vCPUs (AMD EPYC).", "r²SCAN single point in our DFT code (145 atoms): 532 s on 60 vCPUs (Intel Xeon)."]}